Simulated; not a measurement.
{"formula": "Ba4Cu3Ge20", "space_group": "Pm-3n", "property": "relaxed structure and ground state", "method": {"name": "HSEsol", "program": "dft", "in_general": "The crystal is relaxed with density functional theory in a plane-wave PAW code, using HSEsol, a hybrid of PBEsol with a quarter of exact exchange at short range, with spin. DFT starts from a learned potential's guess (PET-MAD or PET-OMat) where that lies near the starting structure, and from the starting structure too where the guess goes far. A few collinear magnetic orders are tried wherever a moment survives, and the relaxation keeps the starting symmetry unless such an order lowers it. All this is at 0 K, for perfectly ordered crystals, without zero-point energy, spin–orbit coupling, a Hubbard U or long-range dispersion forces. Here r²SCAN relaxes each crystal first and searches its magnetic orders. HSEsol then relaxes it again on a coarser k-mesh, and its energy is corrected to the usual mesh by the change that r²SCAN shows between the two. In HSE06, where we tested it, that leaves an error of about 2 meV per atom in an insulator, and up to 20 in a metal. Where both functionals give a crystal no moments and a gap of over 0.15 eV, and r²SCAN shows that the coarser mesh displaces its structure, that is corrected in the same way.", "caveats": ["HSEsol keeps HSE06's screening length, which HSE06's authors chose partly by its agreement with 13 solids' measured band gaps."]}, "notes": ["HSEsol began from r²SCAN's result, and ran on a coarser k-mesh. Its energy is corrected to the usual mesh by the change that r²SCAN shows between the two, which in a metal leaves it uncertain by 5 to 20 meV per atom."], "values": {"volume_Å3_per_atom": 22.05, "density_g_per_cm3": 6.12, "formation_energy_eV_per_atom": -0.313, "band_gap_eV": 0.0, "magnetic_order": "none"}, "structure": {"cell": {"a": 10.599}, "sites": [["Ba", "2a", 0, 0, 0], ["Ba", "6c", 0.25, 0, 0.5], ["Cu", "6d", 0.25, 0.5, 0], ["Ge", "16i", 0.1831, 0.1831, 0.1831], ["Ge", "24k", 0, 0.1191, 0.3154]], "relaxed_in": "HSEsol", "starting_structure": "a measured one from the Crystallography Open Database", "before_relaxation": {"space_group": "Pm-3n", "cell": {"a": 10.676}, "sites": [["Ba", "2a", 0, 0, 0], ["Ba", "6c", 0.25, 0, 0.5], ["Cu", "6d", 0.25, 0.5, 0], ["Ge", "16i", 0.1832, 0.1832, 0.1832], ["Ge", "24k", 0, 0.1194, 0.3148]]}}, "measured": ["Measured at an unlisted temperature: a = 10.676 Å (Johnsen et al., Chemistry of Materials 18, 4633, 2006; COD 4002394). The relaxed volume is 2.1% smaller. In the measured cell, the relaxed fractional coordinates put every atom within 0.01 Å of its measured place."], "notes_on_the_results": {"notes": ["Relaxed Ba₄Cu₃Ge₂₀: space group Pm-3n, 54 atoms in the primitive cell, 22.05 Å³ per atom, 6.12 g/cm³", "Neighbours: Ba1 has 20 Ge (8 at 3.36 and 12 at 3.57 Å). Ba2 has 20 Ge (8 at 3.53, 8 at 3.94 and 4 at 4.10 Å) and 4 Cu at 3.75 Å. Cu has 4 Ge at 2.40 Å and 4 Ba at 3.75 Å. Ge1 has 4 Ge (1 at 2.46 and 3 at 2.49 Å), 4 Ba (1 at 3.36 and 3 at 3.94 Å) and 3 Cu at 3.94 Å [6 more Ge at 3.88 to 3.96 Å]. Ge2 has 1 Cu at 2.40 Å, 3 Ge (2 at 2.49 and 1 at 2.52 Å) and 4 Ba (2 at 3.53, 1 at 3.57 and 1 at 4.10 Å) [7 more Ge at 3.91 to 4.00 Å].", "Formation energy: −0.313 eV per atom, from bcc Ba (space group Im-3m), fcc Cu (space group Fm-3m) and Ge (space group Fd-3m).", "Magnetism: no moments.", "r²SCAN had relaxed the crystal to 22.60 Å³ per atom.", "Band gap (HSEsol): none, so it is a metal."]}, "run_times": {"this_calculation": ["The learned potential PET-MAD, first guess at the structure, which DFT may not use (54 atoms): 14 s on 4 vCPUs (AMD EPYC).", "r²SCAN single point, 3 runs (54 atoms): from 22 s (5×5×5 k-mesh) to 31 s (3×3×3 k-mesh, spin-polarised) on 16 vCPUs, summing to 82 s.", "r²SCAN single point (54 atoms, 4 k-points): 23 s on 4 vCPUs (AMD EPYC).", "r²SCAN relaxation (54 atoms, 32 k-points, 4 steps): 24 s on 16 vCPUs (AMD EPYC).", "HSEsol relaxation (54 atoms, 4 k-points, 4 steps): 12 min on 32 vCPUs (AMD EPYC).", "Together these used 7.0 vCPU-hours."]}}